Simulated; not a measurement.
{"formula": "SrRuPdGe2", "space_group": "I-4m2", "property": "optical response and colour of a metal", "method": {"name": "r²SCAN", "program": "dft", "known_error": "In our tests on 21 metals, its reflectance near 633 nm missed the measured one by 4 percentage points in the median, but by 19 to 28 in copper, TiN and AuAl₂, and in an earlier test by 38 in VN."}, "notes": ["The spectrum is that of independent particles, without local fields or spin–orbit coupling. The free electrons' damping isn't calculated, but taken as 0.1 eV. The transitions between bands are smeared by 0.1 eV, and their lifetimes, which would smooth peaks and dips, are left out.", "A reflectance is a flat surface's at normal incidence, and the colour is that of its mirror reflection in daylight. They and ε are means over polarisations. The film is free-standing and has that mean ε, and the sunlight is AM1.5G. The sphere is far smaller than the wavelength, and a value for a range is a mean over photon energy. The dip is the lowest clear local minimum from 390 to 750 nm, and its place is only rough.", "The lowest plasmon is taken as the first energy at which ε₁ rises through zero with an ε₂ under 2, or under 5 if that zero is sharp. The strongest peak of energy loss can lie far higher. Over 8 eV ε₁ often grazes zero, so the plasmon can be many eV wide, and another zero could have counted. Its energy hasn't been tested against measurement."], "structure": {"cell": {"a": 4.205, "c": 10.963}, "sites": [["Sr", "2a", 0, 0, 0], ["Ru", "2c", 0, 0.5, 0.25], ["Pd", "2d", 0, 0.5, 0.75], ["Ge", "4e", 0, 0, 0.3684]], "relaxed_in": "r²SCAN", "starting_structure": "a calculated one from the Alexandria database"}, "values": {"unscreened_plasma_energy_of_free_electrons_eV": 3.86, "least_unscreened_plasma_energy_over_polarisations_eV": 3.49, "polarisation_of_plasmon_and_onset": "along c", "lowest_plasmon_eV": 14.11, "interband_onset_eV": null, "reflectance_percent": {"450 nm": 46, "550 nm": 43, "633 nm": 46, "650 nm": 46}, "permittivity_at_633_nm": {"ε1": 2.5, "ε2": 15}, "dip_in_reflectance": {"wavelength_nm": 550, "reflectance_percent": 43}, "interband_ε2": {"0.5 eV": 21, "0.75 eV": 23, "1 eV": 21, "1.25 eV": 19, "1.5 eV": 21, "2 eV": 15, "3 eV": 12, "5 eV": 5.3}, "colour_CIELAB": {"L*": 73, "a*": 1, "b*": -2, "C*": 2}, "sunlight_absorbed_by_an_opaque_piece_percent": 49, "daylight_through_a_10_nm_film_percent": 31, "width_of_hyperbolic_range_eV": 0.0, "absorption_of_a_small_sphere_in_water_um2_per_um3": {"400 to 700 nm": 16, "700 to 1350 nm": 7.2}, "mean_interband_ε2_from_800_to_2500_nm": 21}, "ground_state": {"method": "r²SCAN", "program": "dft", "energy_above_hull_meV_per_atom": 0, "magnetic_order": "none"}, "notes_on_the_results": {"notes": ["The free electrons' plasma energy is 3.86 eV (3.5 across c and 4.5 along c). The plasmon is given for light polarised along c, where the crystal conducts best. That polarisation's ε₁ first rises through zero at 1.61 eV, but with an ε₂ of 9.0 that is too damped to count as a plasmon. The lowest zero that is sharp, or has little loss, is the plasmon at 14.11 eV.", "Up to 8 eV, the mean ε₂ of the transitions between bands has a local peak of 23 at 0.7 eV. For light polarised along c, the ε₂ of the transitions between bands is already over 1 at 0.3 eV, the lowest energy that is looked at, so no onset is given. A clear window, in which it stays under 1 just above the plasmon, is looked for only where the plasmon lies under 5 eV.", "At 633 nm, by axis, ε is 2.2 + 18i across c and 3.1 + 10i along c. Depending on the polarisation, it reflects 50% across c and 38% along c, a contrast of 12 points.", "The absorption of a small sphere of it in water has no strong, clear peak between 0.5 and 5 eV, but rises to 63 μm² per μm³ by 5 eV. The sphere's plasmon needs ε₁ near −3.5 and a small ε₂.", "From 5.57 eV to 7.69 eV, ε₁ is negative for one polarisation and positive for another, and that is the widest of several such stretches. But to count as hyperbolic it has to be larger in size than ε₂ in both, and no such range is 0.05 eV wide. Within that stretch it comes nearest at 5.92 eV, where ε is 1.9 + 5.0i across c and −1.3 + 6.8i along c."]}, "run_times": {"this_property": ["r²SCAN single point with independent-particle optics (5 atoms, 600 k-points, 44 empty bands, k·p interpolation between the k-points): 5.4 min on 4 vCPUs (AMD EPYC)."]}}